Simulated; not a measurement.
{"formula": "Ru4Ir5", "space_group": "I4/mmm", "property": "relaxed structure and formation energy", "method": {"name": "r²SCAN", "program": "dft", "known_error": "On alloys and other crystals with few anions or none in our tests, it missed measured formation enthalpies by 0.05 eV per atom and volumes by 1.5% on average. Its competing phases and elements may have used any of our builds. Put on one zero, their energies agreed within 0.13 meV per atom in nine of ten, but about one magnetic run in fifty ended in another state."}, "notes": ["A learned potential took the relaxation's first steps, and DFT finished it. No distortion of lower symmetry was looked for, except any that an order of spins or orbitals brings, so the crystal may be unstable against one.", "The values with spin–orbit coupling rest on a further run, with no atom moved. All the others leave it out.", "The hull is built from a list of measured and predicted phases of these elements, in the same method. Most of those were relaxed by a learned potential and then loosely by DFT, which in a few left the potential's cell as it was.", "In our tests the cohesive energies of 22 transition metals missed by 0.4 eV per atom on average, and a compound carries its elements' errors in proportion.", "The states at the Fermi level are averaged over about 0.1 eV.", "A label such as Ir1 counts that element's sites, in the structure's order.", "The formation energy is relative to hcp Ru and fcc Ir.", "Our list of phases has no other structure of this formula, so none was compared."], "structure": {"cell": {"a": 8.096, "c": 3.813}, "sites": [["Ru", "8i", 0.3372, 0, 0], ["Ir", "2a", 0, 0, 0], ["Ir", "8h", 0.332, 0.332, 0]], "relaxed_in": "r²SCAN", "before_relaxation": {"source": "a calculated one from the Alexandria database", "space_group": "I4/mmm", "cell": {"a": 8.165, "c": 3.844}, "sites": [["Ru", "8i", 0.3366, 0, 0], ["Ir", "2a", 0, 0, 0], ["Ir", "8h", 0.3319, 0.3319, 0]]}}, "values": {"formation_energy_eV_per_atom": -0.023, "energy_above_hull_meV_per_atom": 27, "cohesive_energy_eV_per_atom": 6.78, "band_gap_eV": 0.0, "states_at_fermi_level_per_eV_per_atom": 0.87, "unenhanced_sommerfeld_coefficient_mJ_per_K2_per_mol_of_atoms": 2.05, "density_g_per_cm3": 18.14, "volume_Å3_per_atom": 13.88, "magnetic_order": "none", "formation_energy_with_spin_orbit_eV_per_atom": -0.032, "band_gap_with_spin_orbit_eV": 0.0, "states_at_fermi_level_with_spin_orbit_per_eV_per_atom": 0.85, "dimensions_of_bonding": 3, "is_polar": false, "nearest_neighbours_Å": {"Ru–Ru": 2.64, "Ir–Ir": 2.68}, "neighbours": {"Ru": "5 Ru (1 at 2.64 and 4 at 2.67 Å) and 7 Ir (2 at 2.69, 4 at 2.71 and 1 at 2.73 Å) [cuboctahedron]", "Ir1": "8 Ir at 2.71 Å and 4 Ru at 2.73 Å [cuboctahedron]", "Ir2": "6 Ir (2 at 2.68, 2 at 2.71 and 2 at 2.72 Å) and 6 Ru (2 at 2.69 and 4 at 2.71 Å) [cuboctahedron]"}, "lowest_mixture_of_other_formulas": [{"formula": "RuIr", "space_group": "Pmma", "share_of_atoms": 0.833, "formation_energy_eV_per_atom": -0.052, "structure_is_from": "our own calculations"}, {"formula": "RuIr5", "space_group": "Cmmm", "share_of_atoms": 0.167, "formation_energy_eV_per_atom": -0.038, "structure_is_from": "Alexandria"}], "energy_above_that_mixture_meV_per_atom": 27}, "notes_on_the_results": {"notes": ["The relaxed crystal is itself among the listed phases, one from Alexandria.", "No lower state came from starting with parallel or opposed spins. The first, coarse run had moments, which died in the relaxation."]}, "run_times": {"relaxation_and_ground_state": ["The learned potential PET-MAD, first guess at the structure, which DFT may not use (9 atoms): 12 s on 4 vCPUs (Intel Xeon).", "r²SCAN single point, 11 runs: from 5 s (9 atoms, 320 k-points, light settings) to 43 s (18 atoms, 160 k-points, spin-polarised, light settings) on 4 vCPUs, summing to 3.4 min.", "r²SCAN single point (18 atoms, 180 k-points, spin-polarised, light settings): 25 s on 16 vCPUs (AMD EPYC).", "r²SCAN relaxation (9 atoms, 320 k-points, spin-polarised, 5 steps): 4 s on one H100 GPU.", "r²SCAN relaxation (9 atoms, 320 k-points, spin-polarised, 5 steps): 49 s on 4 vCPUs (Intel Xeon Platinum 8124M).", "r²SCAN single point with band energies (9 atoms, 360 k-points, bands at 159 k-points): 17 s on 4 vCPUs (Intel Xeon 6975P-C).", "r²SCAN single point with density of states (9 atoms, 192 k-points, 1,536-point k-mesh for the density of states): 19 s on 4 vCPUs (AMD EPYC).", "r²SCAN+SOC single point with density of states (9 atoms, 192 k-points, 1,536-point k-mesh for the density of states): 21 s on 16 vCPUs (AMD EPYC).", "Together these used 32 vCPU-minutes and 4 s of an H100."]}}